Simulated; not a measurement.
{"formula": "GeAs", "space_group": "C2/m", "property": "refractive index and optical absorption", "method": {"name": "r²SCAN+rVV10 by independent particles, moved to HSE06's gap, without excitons, local fields, phonons or spin–orbit coupling", "program": "dft", "known_error": "In our tests on 54 crystals with direct gaps over 1.2 eV, it missed the refractive index measured below the gap by 3% on average, while Abbe numbers were about a quarter too high, and absorption near the edge was often only half the measured."}, "notes": ["Local fields would lower the index and the absorption most for light polarised perpendicular to its layers. In our tests on four layered semiconductors, that index less the one within the layers was 0.2 to 0.6 too high, so a large birefringence may be half the real one, and a small one many times too small or of the wrong sign.", "Coordinates of k are in the reciprocal axes of the conventional cell."], "caution": "Some of these results are doubtful; see the notes after them.", "values": {"refractive_index_at_long_wavelengths": 3.63, "electronic_permittivity": 13.2, "refractive_index_at_589_nm": 4.28, "refractive_index_at_589_nm_by_polarisation": {"at 6° from a": 3.93, "along b": 4.36, "nearly perpendicular to the ab plane": 4.55}, "birefringence_at_long_wavelengths": 0.04, "birefringence_at_589_nm": 0.614, "abbe_number": null, "onset_of_direct_absorption_at_1_per_μm_eV": 1.31, "onset_above_band_gap_eV": 0.36, "onset_of_direct_absorption_at_10_per_μm_eV": 2.07, "direct_absorption_at_589_nm_per_μm": 10, "efficiency_of_an_ideal_solar_cell_0.5_μm_thick_by_direct_absorption_percent": 24.7}, "structure": {"cell": {"a": 15.96, "b": 3.784, "c": 9.614, "beta": 102.83}, "sites": [["Ge", "4i", 0.0678, 0, 0.0902], ["Ge", "4i", 0.2576, 0, 0.7117], ["Ge", "4i", 0.3713, 0, 0.578], ["As", "4i", 0.034, 0, 0.3303], ["As", "4i", 0.3426, 0, 0.317], ["As", "4i", 0.3433, 0, 0.9561]], "relaxed_in": "r²SCAN+rVV10", "starting_structure": "a calculated one from the Materials Project"}, "ground_state": {"method": "r²SCAN+rVV10", "program": "dft", "energy_above_hull_meV_per_atom": 0, "magnetic_order": "none"}, "notes_on_the_results": {"notes": ["Every transition is moved up by 0.30 eV, which makes the least direct gap 0.95 eV, as in HSE06. That is also its band gap.", "The transition across r²SCAN+rVV10's least direct gap, at the zone-boundary point k = (1, 0, −0.5), is allowed: its Kane energy 2|p|²/m is 1.6 eV, as a mean over polarisations.", "Direct absorption that is under 1 per μm, but can still matter in a thick piece, begins at the least direct gap of 0.95 eV.", "Some polarisation reaches 1 per μm at 0.98 eV, and at 1.53 eV all of them do, a spread of 0.55 eV.", "Up to 8 eV, the mean ε₂, smoothed, has a peak of 22 at 4.3 eV.", "Light of 589 nm lies above the direct gap, so the index there is the real part of a complex one, which we haven't tested and which can change fast with the wavelength. The mean index rises by 0.3116 from 656 to 486 nm, for an Abbe number of 10.5, which doesn't count, since the crystal absorbs at or near those wavelengths.", "Sunlight (AM1.5G) offers 51.2 mA/cm² above the band gap of 0.95 eV, of which a film 500 nm thick on a mirror, with no reflection at its front, absorbs 41.1. With only the radiative loss of a perfect absorber with that gap, a film's efficiency would be 24.7%.", "The onsets share the error of HSE06's gap. In our tests on 27 semiconductors to which it gave under 1 eV, HSE06 missed the measured gap by 0.2 eV on average.", "The remaining notes are on the crystal's structure and ground state.", "At its size, the gap in r²SCAN+rVV10 is typically 20 to 40% too narrow, by our tests, and can be under half the real one."]}, "run_times": {"this_property": ["HSE06 single point with band energies (12 atoms, 60 k-points, bands at 6 k-points): 2.8 min on 16 vCPUs (AMD EPYC).", "r²SCAN+rVV10 single point with independent-particle optics, 2 runs (12 atoms, 120 k-points): 16 s (1 k-point for the optics, 18 empty bands) and 7.9 min (53 empty bands) on 16 vCPUs (Intel Xeon).", "Together these used 2.9 vCPU-hours."]}}